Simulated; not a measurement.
{"formula": "WAl4", "space_group": "Cm", "property": "surface energy and work function", "of": {"face": "(0 1 0)", "terminations": ["Al, with 2 Al at 0.28 Å beneath it as cut", "W, with Al at 0.21 Å beneath it as cut"]}, "method": {"name": "r²SCAN on a slab", "program": "dft", "known_error": "In our r²SCAN tests, work functions were 0.2 eV too low on average and up to 0.7 (37 faces of 16 crystals), and five elements' mean surface energies within 21% of measurement; compounds' are untested."}, "notes": ["The surface stress is rough: in our test on one face of a metal, it went from 0.8 to 1.9 N/m with the mesh and the thickness.", "The cut breaks 29.8 Al–Al (2.74 to 3.24 Å) and 14.9 W–Al (2.70 to 2.79 Å) bonds per nm², for the two new faces together.", "The slab's two sides differ, so its energy and stress are their means, and any pair of numbers is in the order of the terminations.", "The slab is bare and stoichiometric. A learned potential (PET-OMat) chose its cut and starting positions, from which r²SCAN relaxed it, with its middle held. A reconstruction may have been missed, and no other thickness was tried.", "The values leave out spin–orbit coupling."], "structure": {"cell": {"a": 5.242, "b": 17.69, "c": 5.201, "beta": 99.76}, "sites": [["W", "2a", 0, 0, 0], ["W", "4b", 0.1609, 0.3634, 0.6635], ["Al", "2a", 0.4861, 0, 0.8404], ["Al", "2a", 0.8431, 0, 0.4791], ["Al", "4b", 0.1749, 0.1181, 0.7761], ["Al", "4b", 0.2984, 0.234, 0.4131], ["Al", "4b", 0.3167, 0.3753, 0.1874], ["Al", "4b", 0.336, 0.0769, 0.3028], ["Al", "4b", 0.4674, 0.2497, 0.9214]], "relaxed_in": "r²SCAN", "starting_structure": "a calculated one from the Materials Project", "slab": {"atoms": 30, "thickness_A": 17.7, "surface_cell": {"a": 5.2, "b": 5.24, "gamma": 99.8}}}, "values": {"mean_surface_energy_J_per_m2": 1.61, "work_function_eV": [3.94, 4.42], "mean_tensile_surface_stress_averaged_over_directions_N_per_m": 1.6, "outer_atoms_move_out_from_slab_middle_A": [{"Al": -0.06}, {"W": -0.31}]}, "ground_state": {"method": "r²SCAN", "program": "dft", "energy_above_hull_meV_per_atom": 34, "magnetic_order": "none"}, "run_times": {"this_property": ["The learned potential PET-OMat, first guess at the structure, which DFT may not use (15 atoms): 11 s on 4 vCPUs (AMD EPYC).", "The learned potential PET-OMat, screening and relaxations of candidate slabs, 3 runs (at most 112 atoms): from 78 s (1 face) to 5.9 min (15 faces) on 16 vCPUs (AMD EPYC), summing to 10 min.", "r²SCAN relaxation in a fixed cell, 4 runs (cell with vacuum): from 2.1 min (30 atoms, 49 k-points, 6 steps) to 12 min (45 atoms, 28 k-points, 6 steps) on 16 vCPUs, summing to 27 min.", "r²SCAN single point, 7 runs: from 37 s (15 atoms, 968 k-points) to 2.2 min (45 atoms, 66 k-points, cell with vacuum) on 16 vCPUs, summing to 7.8 min.", "Together these used 12 vCPU-hours.", "These runs were for 4 cuts of its faces together."]}}